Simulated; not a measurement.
{"material": "amorphous Ca₀.₉Zn₀.₁O₁ on Si", "family": "amorphous insulators on silicon, germanium and other cubic channels", "design": {"channel": "Si", "host": "Ca", "guest": "Zn", "share": 0.1, "nitrogen": 0}, "what": "one periodic stack of amorphous Ca₀.₉Zn₀.₁O₁ and Si(001), with two interfaces", "formula": "Ca57Zn6O79Si88", "method": "A stack is periodic, with two abrupt interfaces on Si(001), and has no native oxide, interlayer, hydrogen or fixed charge. The insulator has just enough extra anions to take the electrons of the faces' cut bonds. The insulator was melted and quenched between the faces by the learned potential PET-MAD, with every mass set to 25 u, under restraints that keep the channel whole, its back bonds free of anions, the anions apart and the film unpolarised. Then r²SCAN relaxed it for up to about eight steps at one k-point, with the channel's inner planes held, and lined up the two sides by the potentials at their atoms. The insulator's edges are medians over 6 cells of the glass alone, which PET-MAD quenched and r²SCAN relaxed. They are from PBE0 with 1/ε∞ of exact exchange, in one snapshot of PET-MAD's zero-point and 300 K vibrations. The channel's edges are HSE06's at r²SCAN's lattice, with the valence edge raised as spin–orbit coupling raises r²SCAN's. The code is our DFT code, but for the channel's lattice and spin–orbit shift and the glass's ε∞, which are VASP's.", "check_against_measurements": {"summary": "This method failed its check, against internal photoemission from one group on 12 channels and photoemission from seven groups on silicon. Between channels, a change in the insulator's conduction edge over the channel's valence edge was 0.68 eV off (root mean square), where 0.5 was allowed and predicting no change gives 0.70. A change of insulator was 0.69 eV off for electrons, against 0.64, and 0.87 for holes, against 0.92. Without silica, both were about twice as far off as predicting no change. Against internal photoemission, the conduction edges of insulators other than silica lay 0.5 eV too low on silicon, on average, and 0.5 eV too high on germanium. Barriers for holes were 0.7 eV too high on average, and Al₂O₃'s and HfO₂'s on silicon 0.9 to 2.3 eV too high. Nine of the alloy channels weren't compared, SiGe among them. The channel's gap, which the barrier for electrons subtracts, is unchecked, as are the density, the permittivity and the bonds.", "properties": {}}, "caveats": ["The potential feels no long-range field, and it sets where the ions near the interface end up, and so the interface's dipole. Melting eight pairs again in r²SCAN moved their mean barriers by up to 0.7 eV, and the standard errors leave that out.", "A stack has a gap if r²SCAN gives it over 0.3 eV at its one k-point. The others are averaged in, and the mean is unsound if they are the majority.", "By our own rule, a cell is partly crystallised if its cations' strongest Bragg peak is over half a perfect crystal's. Glassy ones have 0.15 to 0.4 of it, and some lie between.", "The hybrid's gaps of these glasses can miss those of real films by about 2 eV either way. Silica's is 9.9 eV against a measured 8.9 (Afanas'ev and Stesmans, 2000)."], "this_stack": {"electron_barrier_ev": 0.667, "hole_barrier_ev": 3.013, "r2scan_gap_at_one_k_point_ev": 0.788}, "mean_of_all_stacks": {"electron_barrier_ev": 0.999, "hole_barrier_ev": 2.68, "percent_with_a_gap": 100.0}, "partly_crystallised": false, "strongest_bragg_peak_of_the_cations": 0.184, "mean_atom_of_the_channel_faces": {"bonds_to_insulator_anions": 2.062, "bonds_to_insulator_cations": 0.0, "bonds_along_the_face": 0.0, "share_with_under_four_bonds": 0.0}, "largest_force_left_ev_angstrom": 0.16, "quench_ps": 14.1, "structure_from_learned_potential": {"lattice_angstrom": [[10.88, 0.0, 0.0], [0.0, 10.88, 0.0], [0.0, 0.0, 35.658]], "sites_fractional": [["Si", 0.026, 0.0192, 0.3816], ["Si", 0.2275, 0.238, 0.3866], ["Si", 0.9806, 0.4738, 0.3802], ["Si", 0.2705, 0.7793, 0.3851], ["Si", 0.4576, 0.0016, 0.4069], ["Si", 0.7725, 0.269, 0.3803], ["Si", 0.5169, 0.5193, 0.3806], ["Si", 0.7334, 0.7265, 0.3745], ["Si", 0.1277, 0.3717, 0.3435], ["Si", 0.3843, 0.123, 0.3515], ["Si", 0.1299, 0.876, 0.344], ["Si", 0.3762, 0.6348, 0.3448], ["Si", 0.6262, 0.3752, 0.3436], ["Si", 0.8808, 0.126, 0.3424], ["Si", 0.6208, 0.8821, 0.3432], ["Si", 0.8788, 0.6163, 0.3408], ["Si", 0.0031, 0.2517, 0.3042], ["Si", 0.2571, 0.0054, 0.3075], ["Si", 0.0023, 0.7514, 0.3056], ["Si", 0.2516, 0.504, 0.3066], ["Si", 0.4981, 0.2465, 0.3077], ["Si", 0.7509, 0.9995, 0.305], ["Si", 0.5026, 0.7539, 0.305], ["Si", 0.7483, 0.4975, 0.3038], ["Si", 0.125, 0.125, 0.267], ["Si", 0.375, 0.375, 0.267], ["Si", 0.125, 0.625, 0.267], ["Si", 0.375, 0.875, 0.267], ["Si", 0.625, 0.125, 0.267], ["Si", 0.875, 0.375, 0.267], ["Si", 0.625, 0.625, 0.267], ["Si", 0.875, 0.875, 0.267], ["Si", 0.0, 0.0, 0.2288], ["Si", 0.25, 0.25, 0.2288], ["Si", 0.0, 0.5, 0.2288], ["Si", 0.25, 0.75, 0.2288], ["Si", 0.5, 0.0, 0.2288], ["Si", 0.75, 0.25, 0.2288], ["Si", 0.5, 0.5, 0.2288], ["Si", 0.75, 0.75, 0.2288], ["Si", 0.125, 0.375, 0.1907], ["Si", 0.375, 0.125, 0.1907], ["Si", 0.125, 0.875, 0.1907], ["Si", 0.375, 0.625, 0.1907], ["Si", 0.625, 0.375, 0.1907], ["Si", 0.875, 0.125, 0.1907], ["Si", 0.625, 0.875, 0.1907], ["Si", 0.875, 0.625, 0.1907], ["Si", 0.0, 0.25, 0.1526], ["Si", 0.25, 0.0, 0.1526], ["Si", 0.0, 0.75, 0.1526], ["Si", 0.25, 0.5, 0.1526], ["Si", 0.5, 0.25, 0.1526], ["Si", 0.75, 0.0, 0.1526], ["Si", 0.5, 0.75, 0.1526], ["Si", 0.75, 0.5, 0.1526], ["Si", 0.125, 0.125, 0.1144], ["Si", 0.375, 0.375, 0.1144], ["Si", 0.125, 0.625, 0.1144], ["Si", 0.375, 0.875, 0.1144], ["Si", 0.625, 0.125, 0.1144], ["Si", 0.875, 0.375, 0.1144], ["Si", 0.625, 0.625, 0.1144], ["Si", 0.875, 0.875, 0.1144], ["Si", 0.998, 0.0027, 0.0759], ["Si", 0.2495, 0.2503, 0.0745], ["Si", 0.9998, 0.5002, 0.0762], ["Si", 0.2535, 0.747, 0.0775], ["Si", 0.4992, 0.0002, 0.0759], ["Si", 0.7505, 0.2506, 0.0762], ["Si", 0.5028, 0.4979, 0.0751], ["Si", 0.7487, 0.7506, 0.0745], ["Si", 0.1231, 0.3783, 0.0363], ["Si", 0.3791, 0.1264, 0.0359], ["Si", 0.1279, 0.8737, 0.0412], ["Si", 0.3771, 0.6244, 0.0379], ["Si", 0.6305, 0.3747, 0.0364], ["Si", 0.8729, 0.1275, 0.0368], ["Si", 0.6197, 0.8756, 0.0362], ["Si", 0.8757, 0.6223, 0.0367], ["Si", 0.9769, 0.2736, 0.9981], ["Si", 0.267, 0.9764, 0.0016], ["Si", 0.0248, 0.7319, 0.0025], ["Si", 0.2346, 0.5222, 0.999], ["Si", 0.5263, 0.2325, 0.9973], ["Si", 0.7275, 0.0199, 0.9992], ["Si", 0.4766, 0.7662, 0.9974], ["Si", 0.7716, 0.4818, 0.9967], ["Zn", 0.8647, 0.5083, 0.6761], ["Ca", 0.1613, 0.633, 0.7006], ["O", 0.3892, 0.0509, 0.6703], ["Ca", 0.7157, 0.9418, 0.7808], ["Ca", 0.7799, 0.6248, 0.8505], ["O", 0.4253, 0.9424, 0.5415], ["O", 0.7334, 0.5299, 0.6359], ["Ca", 0.0032, 0.7435, 0.4323], ["O", 0.2326, 0.7999, 0.7338], ["O", 0.0729, 0.0835, 0.7189], ["O", 0.7894, 0.7858, 0.8869], ["O", 0.0317, 0.2205, 0.9589], ["Ca", 0.0148, 0.3439, 0.6296], ["O", 0.7966, 0.0419, 0.8298], ["O", 0.7215, 0.6554, 0.562], ["Ca", 0.2539, 0.5136, 0.4388], ["Ca", 0.356, 0.4616, 0.5454], ["Ca", 0.2582, 0.5505, 0.6216], ["Ca", 0.4006, 0.3873, 0.761], ["O", 0.9895, 0.2488, 0.8466], ["O", 0.0304, 0.5326, 0.419], ["Ca", 0.5602, 0.6101, 0.6047], ["Ca", 0.9556, 0.1415, 0.7927], ["O", 0.0713, 0.0925, 0.5231], ["O", 0.4663, 0.4746, 0.4211], ["O", 0.3044, 0.2622, 0.5446], ["Ca", 0.9863, 0.0051, 0.9471], ["O", 0.1227, 0.1273, 0.3957], ["Ca", 0.8762, 0.0696, 0.7009], ["Ca", 0.1688, 0.0725, 0.6597], ["Ca", 0.8219, 0.1764, 0.5247], ["Ca", 0.6879, 0.3499, 0.6096], ["O", 0.283, 0.5788, 0.4988], ["Ca", 0.5787, 0.5174, 0.6896], ["O", 0.5545, 0.848, 0.6233], ["Zn", 0.6646, 0.5255, 0.5288], ["O", 0.9698, 0.9709, 0.4216], ["Ca", 0.1162, 0.8267, 0.8395], ["O", 0.2134, 0.261, 0.8951], ["O", 0.5729, 0.9269, 0.4269], ["O", 0.6264, 0.1248, 0.9874], ["Ca", 0.0071, 0.3372, 0.9022], ["Ca", 0.2315, 0.6271, 0.7824], ["Ca", 0.005, 0.4298, 0.8167], ["Ca", 0.3871, 0.8435, 0.694], ["Ca", 0.3502, 0.36, 0.8591], ["Ca", 0.3986, 0.2797, 0.6583], ["O", 0.2143, 0.7148, 0.8875], ["O", 0.4447, 0.4712, 0.6373], ["Ca", 0.3512, 0.8439, 0.6041], ["O", 0.0235, 0.9577, 0.8871], ["Ca", 0.6315, 0.6816, 0.4515], ["O", 0.1253, 0.0037, 0.8043], ["Ca", 0.8476, 0.6791, 0.7612], ["Ca", 0.5371, 0.9972, 0.4863], ["O", 0.5154, 0.323, 0.7115], ["Ca", 0.5703, 0.1186, 0.7214], ["O", 0.8727, 0.2595, 0.5851], ["O", 0.687, 0.0281, 0.6739], ["O", 0.2248, 0.4754, 0.7344], ["O", 0.793, 0.9809, 0.5558], ["O", 0.4712, 0.2905, 0.9597], ["O", 0.3716, 0.6579, 0.5735], ["O", 0.2886, 0.4669, 0.9607], ["Ca", 0.7564, 0.756, 0.9452], ["Ca", 0.7582, 0.9867, 0.4097], ["Ca", 0.6891, 0.225, 0.8188], ["O", 0.1882, 0.9651, 0.5995], ["O", 0.9585, 0.9936, 0.6393], ["O", 0.1066, 0.4809, 0.5761], ["O", 0.9633, 0.306, 0.4923], ["O", 0.36, 0.8623, 0.9869], ["Ca", 0.0943, 0.3056, 0.7173], ["O", 0.5028, 0.4984, 0.8769], ["Ca", 0.384, 0.6547, 0.8541], ["O", 0.9015, 0.3265, 0.6813], ["O", 0.1874, 0.2798, 0.6549], ["Ca", 0.6183, 0.8741, 0.5636], ["Ca", 0.523, 0.7302, 0.7701], ["O", 0.0322, 0.7041, 0.7907], ["Ca", 0.2583, 0.0624, 0.5476], ["O", 0.8771, 0.3792, 0.9843], ["O", 0.1382, 0.6374, 0.9879], ["O", 0.6041, 0.7951, 0.5022], ["Ca", 0.9997, 0.9763, 0.5718], ["Ca", 0.8331, 0.777, 0.5244], ["Ca", 0.0817, 0.1685, 0.4618], ["O", 0.0095, 0.5943, 0.6532], ["O", 0.5384, 0.7114, 0.7058], ["O", 0.3212, 0.7929, 0.8135], ["O", 0.2312, 0.3027, 0.4275], ["O", 0.2015, 0.0146, 0.9622], ["O", 0.7154, 0.199, 0.4165], ["Ca", 0.6967, 0.8209, 0.6856], ["Ca", 0.8928, 0.5946, 0.5966], ["O", 0.4305, 0.1039, 0.4393], ["Ca", 0.0575, 0.8962, 0.7508], ["O", 0.9893, 0.7966, 0.9631], ["O", 0.7039, 0.7398, 0.7996], ["O", 0.7406, 0.4327, 0.8124], ["O", 0.7156, 0.5415, 0.9595], ["Ca", 0.0827, 0.2999, 0.5436], ["O", 0.5657, 0.4221, 0.5602], ["Zn", 0.5377, 0.0248, 0.6414], ["Zn", 0.5675, 0.4616, 0.8232], ["O", 0.9566, 0.6635, 0.4889], ["O", 0.7871, 0.9606, 0.9625], ["O", 0.9901, 0.7612, 0.5717], ["O", 0.2157, 0.5016, 0.836], ["O", 0.583, 0.1687, 0.6098], ["O", 0.7928, 0.7682, 0.4152], ["Zn", 0.8502, 0.9318, 0.8669], ["O", 0.487, 0.2908, 0.8139], ["Ca", 0.5081, 0.2173, 0.5528], ["O", 0.5118, 0.9456, 0.7539], ["O", 0.9607, 0.519, 0.875], ["O", 0.8738, 0.3735, 0.3961], ["Ca", 0.3186, 0.9521, 0.7787], ["O", 0.5263, 0.7121, 0.9585], ["O", 0.21, 0.7133, 0.4209], ["O", 0.6233, 0.1769, 0.5027], ["Zn", 0.1174, 0.5813, 0.8747], ["Ca", 0.0628, 0.8073, 0.6317], ["Ca", 0.2599, 0.2467, 0.9534], ["Ca", 0.5611, 0.2874, 0.4506], ["O", 0.6261, 0.6255, 0.3891], ["O", 0.8506, 0.871, 0.7312], ["Ca", 0.7848, 0.0784, 0.6163], ["Ca", 0.1075, 0.6354, 0.5319], ["Ca", 0.7909, 0.3564, 0.7427], ["Ca", 0.8891, 0.4706, 0.4648], ["Ca", 0.5099, 0.4989, 0.9408], ["O", 0.7701, 0.5508, 0.7188], ["O", 0.9731, 0.3258, 0.7658], ["O", 0.3531, 0.8931, 0.4016], ["O", 0.6876, 0.5002, 0.4779], ["Ca", 0.1279, 0.1108, 0.8606], ["O", 0.2513, 0.7356, 0.6506], ["Ca", 0.4031, 0.7424, 0.5165], ["O", 0.7466, 0.1514, 0.7571], ["O", 0.4479, 0.5563, 0.7937], ["Ca", 0.197, 0.7958, 0.9409]]}, "structure_after_r2scan": {"lattice_angstrom": [[10.88, 0.0, 0.0], [0.0, 10.88, 0.0], [0.0, 0.0, 35.658]], "sites_fractional": [["Si", 0.0209, 0.0286, 0.3823], ["Si", 0.2269, 0.2404, 0.3867], ["Si", 0.9751, 0.4707, 0.3804], ["Si", 0.2624, 0.7744, 0.3828], ["Si", 0.4441, 0.9959, 0.4066], ["Si", 0.7608, 0.2713, 0.3801], ["Si", 0.5141, 0.5244, 0.3806], ["Si", 0.7322, 0.7291, 0.3739], ["Si", 0.1251, 0.3716, 0.3438], ["Si", 0.3799, 0.1232, 0.3527], ["Si", 0.1241, 0.8815, 0.3443], ["Si", 0.3729, 0.6345, 0.3437], ["Si", 0.621, 0.3791, 0.343], ["Si", 0.8756, 0.1296, 0.3424], ["Si", 0.6192, 0.8821, 0.3422], ["Si", 0.8782, 0.6168, 0.3416], ["Si", 0.0019, 0.2513, 0.3042], ["Si", 0.2558, 0.0061, 0.3075], ["Si", 0.0014, 0.7518, 0.3057], ["Si", 0.2497, 0.5023, 0.3062], ["Si", 0.4963, 0.245, 0.3078], ["Si", 0.7508, 0.9976, 0.3048], ["Si", 0.5025, 0.7525, 0.3044], ["Si", 0.748, 0.4985, 0.3038], ["Si", 0.125, 0.125, 0.267], ["Si", 0.375, 0.375, 0.267], ["Si", 0.125, 0.625, 0.267], ["Si", 0.375, 0.875, 0.267], ["Si", 0.625, 0.125, 0.267], ["Si", 0.875, 0.375, 0.267], ["Si", 0.625, 0.625, 0.267], ["Si", 0.875, 0.875, 0.267], ["Si", 0.0, 0.0, 0.2288], ["Si", 0.25, 0.25, 0.2288], ["Si", 0.0, 0.5, 0.2288], ["Si", 0.25, 0.75, 0.2288], ["Si", 0.5, 0.0, 0.2288], ["Si", 0.75, 0.25, 0.2288], ["Si", 0.5, 0.5, 0.2288], ["Si", 0.75, 0.75, 0.2288], ["Si", 0.125, 0.375, 0.1907], ["Si", 0.375, 0.125, 0.1907], ["Si", 0.125, 0.875, 0.1907], ["Si", 0.375, 0.625, 0.1907], ["Si", 0.625, 0.375, 0.1907], ["Si", 0.875, 0.125, 0.1907], ["Si", 0.625, 0.875, 0.1907], ["Si", 0.875, 0.625, 0.1907], ["Si", 0.0, 0.25, 0.1526], ["Si", 0.25, 0.0, 0.1526], ["Si", 0.0, 0.75, 0.1526], ["Si", 0.25, 0.5, 0.1526], ["Si", 0.5, 0.25, 0.1526], ["Si", 0.75, 0.0, 0.1526], ["Si", 0.5, 0.75, 0.1526], ["Si", 0.75, 0.5, 0.1526], ["Si", 0.125, 0.125, 0.1144], ["Si", 0.375, 0.375, 0.1144], ["Si", 0.125, 0.625, 0.1144], ["Si", 0.375, 0.875, 0.1144], ["Si", 0.625, 0.125, 0.1144], ["Si", 0.875, 0.375, 0.1144], ["Si", 0.625, 0.625, 0.1144], ["Si", 0.875, 0.875, 0.1144], ["Si", 0.9976, 0.0027, 0.076], ["Si", 0.2488, 0.2505, 0.0746], ["Si", 0.999, 0.5006, 0.0762], ["Si", 0.2526, 0.7476, 0.0776], ["Si", 0.4983, 0.0003, 0.076], ["Si", 0.7493, 0.2509, 0.0763], ["Si", 0.5016, 0.4987, 0.0753], ["Si", 0.7475, 0.7514, 0.0748], ["Si", 0.1218, 0.3775, 0.0365], ["Si", 0.3764, 0.1254, 0.0361], ["Si", 0.1259, 0.8729, 0.0412], ["Si", 0.375, 0.6243, 0.038], ["Si", 0.627, 0.374, 0.0366], ["Si", 0.8704, 0.1258, 0.037], ["Si", 0.6182, 0.8755, 0.0364], ["Si", 0.8717, 0.6215, 0.0371], ["Si", 0.9733, 0.2729, 0.9992], ["Si", 0.2648, 0.975, 0.0014], ["Si", 0.0207, 0.7309, 0.0032], ["Si", 0.2318, 0.5228, 0.9992], ["Si", 0.5227, 0.2322, 0.9975], ["Si", 0.7232, 0.0208, 0.9991], ["Si", 0.4744, 0.7664, 0.998], ["Si", 0.7681, 0.4799, 0.997], ["Zn", 0.8374, 0.5046, 0.6787], ["Ca", 0.1301, 0.6387, 0.7006], ["O", 0.3506, 0.0352, 0.6603], ["Ca", 0.6944, 0.9444, 0.7825], ["Ca", 0.7607, 0.6206, 0.8511], ["O", 0.4095, 0.9575, 0.5441], ["O", 0.7025, 0.5462, 0.6414], ["Ca", 0.9963, 0.7453, 0.4306], ["O", 0.2124, 0.801, 0.7355], ["O", 0.0559, 0.0829, 0.7163], ["O", 0.7753, 0.781, 0.8872], ["O", 0.0279, 0.2185, 0.96], ["Ca", 0.9976, 0.3681, 0.6308], ["O", 0.7723, 0.0424, 0.8326], ["O", 0.68, 0.659, 0.5659], ["Ca", 0.2469, 0.5208, 0.4399], ["Ca", 0.3228, 0.4633, 0.5471], ["Ca", 0.2455, 0.563, 0.6222], ["Ca", 0.368, 0.3876, 0.7616], ["O", 0.9811, 0.2484, 0.8495], ["O", 0.0248, 0.5287, 0.4194], ["Ca", 0.5345, 0.6458, 0.6129], ["Ca", 0.933, 0.1406, 0.7983], ["O", 0.0391, 0.0948, 0.5218], ["O", 0.465, 0.4857, 0.4221], ["O", 0.2733, 0.2598, 0.5443], ["Ca", 0.9802, 0.0048, 0.9485], ["O", 0.1184, 0.1353, 0.3979], ["Ca", 0.8562, 0.0788, 0.7015], ["Ca", 0.1367, 0.0771, 0.6559], ["Ca", 0.7798, 0.211, 0.5262], ["Ca", 0.631, 0.3798, 0.6097], ["O", 0.2742, 0.5934, 0.5004], ["Ca", 0.5584, 0.5181, 0.693], ["O", 0.5413, 0.8594, 0.6247], ["Zn", 0.6256, 0.5279, 0.5295], ["O", 0.9594, 0.9831, 0.4222], ["Ca", 0.0949, 0.8301, 0.8402], ["O", 0.2027, 0.263, 0.8968], ["O", 0.5651, 0.9324, 0.4275], ["O", 0.6241, 0.1267, 0.9863], ["Ca", 0.9946, 0.3376, 0.9047], ["Ca", 0.2109, 0.6344, 0.782], ["Ca", 0.0015, 0.4257, 0.8185], ["Ca", 0.3607, 0.8477, 0.6945], ["Ca", 0.3347, 0.3636, 0.861], ["Ca", 0.3751, 0.2811, 0.6567], ["O", 0.1991, 0.7188, 0.8874], ["O", 0.4332, 0.4736, 0.6366], ["Ca", 0.3292, 0.8698, 0.6071], ["O", 0.0056, 0.9612, 0.8872], ["Ca", 0.6039, 0.7137, 0.448], ["O", 0.1084, 0.007, 0.805], ["Ca", 0.8283, 0.6877, 0.7611], ["Ca", 0.5204, 0.0053, 0.4869], ["O", 0.4795, 0.3222, 0.7121], ["Ca", 0.5542, 0.1303, 0.7249], ["O", 0.8403, 0.3076, 0.5864], ["O", 0.6623, 0.0474, 0.6757], ["O", 0.1963, 0.4819, 0.7347], ["O", 0.7567, 0.0319, 0.5608], ["O", 0.4658, 0.2913, 0.9601], ["O", 0.3532, 0.674, 0.578], ["O", 0.2858, 0.4712, 0.9602], ["Ca", 0.7502, 0.754, 0.9465], ["Ca", 0.7466, 0.9934, 0.4074], ["Ca", 0.6583, 0.2214, 0.822], ["O", 0.1506, 0.9598, 0.5947], ["O", 0.9288, 0.003, 0.6379], ["O", 0.1127, 0.4851, 0.5744], ["O", 0.9357, 0.3142, 0.4926], ["O", 0.3594, 0.8628, 0.9864], ["Ca", 0.0724, 0.3041, 0.7172], ["O", 0.491, 0.5017, 0.876], ["Ca", 0.367, 0.6553, 0.8539], ["O", 0.8836, 0.3241, 0.6829], ["O", 0.1647, 0.2839, 0.6545], ["Ca", 0.6109, 0.8902, 0.5653], ["Ca", 0.5031, 0.7324, 0.7693], ["O", 0.0126, 0.7132, 0.7906], ["Ca", 0.226, 0.0609, 0.5444], ["O", 0.8744, 0.3782, 0.9844], ["O", 0.1329, 0.6357, 0.988], ["O", 0.5918, 0.8142, 0.5031], ["Ca", 0.956, 0.9744, 0.5679], ["Ca", 0.7935, 0.7342, 0.5168], ["Ca", 0.0373, 0.1633, 0.4619], ["O", 0.984, 0.5856, 0.6525], ["O", 0.5176, 0.7161, 0.7038], ["O", 0.3067, 0.7946, 0.8138], ["O", 0.2525, 0.3108, 0.426], ["O", 0.198, 0.0129, 0.9621], ["O", 0.6931, 0.2034, 0.4151], ["Ca", 0.671, 0.8384, 0.6851], ["Ca", 0.851, 0.5959, 0.5982], ["O", 0.4009, 0.0884, 0.4404], ["Ca", 0.0389, 0.9035, 0.7507], ["O", 0.9837, 0.7957, 0.9638], ["O", 0.6827, 0.7408, 0.7998], ["O", 0.718, 0.4242, 0.8132], ["O", 0.7114, 0.5377, 0.9594], ["Ca", 0.0569, 0.3057, 0.5437], ["O", 0.5296, 0.417, 0.5555], ["Zn", 0.5186, 0.0374, 0.6417], ["Zn", 0.5462, 0.4617, 0.8215], ["O", 0.9591, 0.6656, 0.4873], ["O", 0.7812, 0.9604, 0.9621], ["O", 0.9483, 0.7584, 0.5709], ["O", 0.2012, 0.5058, 0.8364], ["O", 0.5485, 0.1907, 0.6131], ["O", 0.7847, 0.7768, 0.4152], ["Zn", 0.8317, 0.9321, 0.8694], ["O", 0.4597, 0.2903, 0.814], ["Ca", 0.4756, 0.2115, 0.5524], ["O", 0.4909, 0.9496, 0.7527], ["O", 0.946, 0.5174, 0.8747], ["O", 0.8651, 0.3727, 0.3966], ["Ca", 0.3, 0.9534, 0.7797], ["O", 0.5254, 0.7112, 0.9592], ["O", 0.1982, 0.71, 0.4183], ["O", 0.5872, 0.1941, 0.4996], ["Zn", 0.1005, 0.5852, 0.876], ["Ca", 0.0351, 0.8132, 0.6284], ["Ca", 0.2537, 0.2483, 0.9549], ["Ca", 0.5042, 0.2732, 0.4439], ["O", 0.6242, 0.6291, 0.3889], ["O", 0.8278, 0.8799, 0.7318], ["Ca", 0.7661, 0.122, 0.6188], ["Ca", 0.093, 0.6486, 0.5335], ["Ca", 0.776, 0.3596, 0.7496], ["Ca", 0.876, 0.4821, 0.4633], ["Ca", 0.5047, 0.4998, 0.9414], ["O", 0.7498, 0.5456, 0.723], ["O", 0.9611, 0.3184, 0.7684], ["O", 0.3531, 0.8777, 0.4014], ["O", 0.7001, 0.5692, 0.4847], ["Ca", 0.12, 0.1113, 0.8629], ["O", 0.2224, 0.7459, 0.6516], ["Ca", 0.3957, 0.7483, 0.5218], ["O", 0.7239, 0.1555, 0.761], ["O", 0.4287, 0.5572, 0.7914], ["Ca", 0.1915, 0.7935, 0.9423]]}, "definitions": "The barrier for holes is the channel's valence edge less the insulator's, and that for electrons is the insulator's conduction edge less the channel's. By our own rule, the glass's valence edge passes over one filled level for every 20 anions, which in oxides usually puts it 0.2 to 0.7 eV under the highest, and with nitrogen can put it further. Its conduction edge passes over up to as many empty levels that are spread over fewer than ten atoms.", "run_times": ["r²SCAN and HSE06 on the channel's crystal in our DFT code (8 atoms): 26 s on 16 vCPUs (Intel Xeon).", "melt, quench and vibrations of the glass with PET-MAD, 6 runs (114 atoms): 795 to 2,146 s each on 4 vCPUs (AMD EPYC, Intel Xeon).", "r²SCAN relaxation of the glass in our DFT code, 6 runs (114 atoms): 209 to 789 s each on 16 vCPUs (AMD EPYC, Intel Xeon).", "levels of the glass in our DFT code, once with HSE06 and twice with dielectric-dependent PBE0, 6 runs (114 atoms): 327 to 732 s each on 16 vCPUs (AMD EPYC, Intel Xeon).", "melt and quench of the insulator on the channel with PET-MAD, 10 runs (230 atoms): 686 to 2,112 s each on 16 vCPUs (AMD EPYC, Intel Xeon).", "r²SCAN relaxation of the stack in our DFT code, 10 runs (230 atoms): 147 to 583 s each on 16 vCPUs (AMD EPYC, Intel Xeon)."]}